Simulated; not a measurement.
{"formula": "BaIn2Se4", "space_group": "Fddd", "property": "band gap", "method": {"name": "HSE06, without phonons or spin–orbit coupling, but for the values that name the coupling", "program": "dft", "known_error": "In our tests on 150 semiconductors to which it gave 1 to 4 eV, HSE06 missed the measured gap by 0.3 eV on average, and was up to about 1 eV too narrow in ionic ones."}, "notes": ["In our tests on 16 gaps under 4 eV, HSE06 with the coupling was 0.2 eV narrower than measured on average, and it can be 1 eV narrower in an ionic crystal."], "structure": {"origin_choice": 2, "cell": {"a": 13.639, "b": 22.529, "c": 22.768}, "sites": [["Ba", "8a", 0.125, 0.125, 0.125], ["Ba", "8b", 0.125, 0.125, 0.625], ["Ba", "16g", 0.125, 0.125, 0.3726], ["In", "32h", 0.0868, 0.3043, 0.2498], ["In", "32h", 0.1245, 0.2613, 0.7507], ["Se", "32h", 0.001, 0.25, 0.3372], ["Se", "32h", 0.0014, 0.2504, 0.6633], ["Se", "32h", 0.0043, 0.0927, 0.2488], ["Se", "32h", 0.0166, 0.0853, 0.7512]], "relaxed_in": "r²SCAN+rVV10", "starting_structure": "a calculated one from the Materials Project"}, "values": {"band_gap_eV": 2.67, "gap_type": "direct", "valence_top_at": "Γ", "conduction_bottom_at": "Γ", "least_direct_gap_eV": 2.67, "band_gap_with_spin_orbit_eV": 2.54}, "measured": ["Measured: band gap 2.62 eV (single crystal, 11 K, optical energy gap)."], "ground_state": {"method": "r²SCAN+rVV10", "program": "dft", "energy_above_hull_meV_per_atom": 0, "band_gap_eV": 2.22, "magnetic_order": "none"}, "notes_on_the_results": {"notes": ["HSE06 with spin–orbit coupling wasn't run, since it would probably need more memory than a run is given here.", "The gap with spin–orbit coupling is HSE06's, less the 0.13 eV that the coupling takes from the gap in r²SCAN on this structure."]}, "run_times": {"this_property": ["HSE06 single point (56 atoms, 3 k-points): 23 s on 32 vCPUs (AMD EPYC).", "r²SCAN single point, 2 runs (56 atoms): 13 s (9 k-points) and 30 s (3×3×3 k-mesh) on 16 vCPUs (AMD EPYC).", "r²SCAN single point with band energies, 2 runs (56 atoms, 9 k-points): 22 s (bands at 4 k-points) and 33 s (bands at 12 k-points) on 16 vCPUs (AMD EPYC).", "r²SCAN+SOC single point with band energies (56 atoms, 9 k-points, with a search for the band edges over many further k-points): 3.5 min on 16 vCPUs (AMD EPYC).", "Together these used 94 vCPU-minutes.", "Of these, the runs added for a study of the band edges with spin–orbit coupling (methods run: r²SCAN, r²SCAN+SOC) used 82 vCPU-minutes.", "A calculation may also rest on runs that weren't added for it."]}}